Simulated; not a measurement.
{"formula": "V2Co3Ir3", "space_group": "Pmmm", "property": "orbital make-up of the electronic states", "method": {"name": "r²SCAN, with Löwdin's projections of the states", "program": "our DFT code", "known_error": "In our tests on 61 crystals, our DFT code and VASP agreed within 0.05 eV on a centre and 1 point on a share nine times in ten, but another choice of orbitals often changes a share by 10 to 60% of itself, and typically moves a centre by 0.1 eV, or by 0.3 for an early metal's d and 0.7 for a metal's p."}, "notes": ["Our DFT code projects the states on free atoms' orbitals, made orthogonal by Löwdin's method, and our own script averages over energy, so counts and shares are approximate.", "A shell's centre is the mean energy of the middle 80% of its filled states, over all its element's atoms, and its marks are the means around their 10% and 90% points. Its count includes its share of the bonds, so a formally empty shell has one too.", "Energies are from the Fermi level, and states are counted down to −12 eV, or −17 for V 3d. A shell may have gaps between its marks, so its centre is a mean and needn't be a level. Weight in a distant band can pull a mark far out, and the centre too.", "Densities of states are of both spins, and are converged to about 5%, except beside narrow peaks and in dips. Those at the Fermi level are averaged over about 0.1 eV, so beside a steep edge they take in its tail.", "The rest of the states lies in shells that aren't named, such as most elements' outer s, or in no orbital, as between the atoms. Most metals' empty p shells aren't projected on, so their neighbours' counts and shares take in part of that weight.", "These states are calculated without spin–orbit coupling, which would split Ir 5d.", "The remaining notes are on the crystal's structure and ground state.", "r²SCAN puts the magnetic metals Cr, Fe and Co too low in energy beside many of their compounds, so one that has been made can seem unstable, most of all where that element is among its competing phases.", "r²SCAN can give a metal moments that are too large, or that the real one lacks, and can choose the wrong order."], "caution": "The crystal's structure or ground state is in some doubt; see the notes after the results.", "structure": {"cell": {"a": 3.72, "b": 3.723, "c": 7.226}, "sites": [["V", "2q", 0, 0, 0.2476], ["Co", "1e", 0, 0.5, 0], ["Co", "2t", 0.5, 0.5, 0.2482], ["Ir", "1b", 0.5, 0, 0], ["Ir", "1d", 0.5, 0, 0.5], ["Ir", "1g", 0, 0.5, 0.5]], "relaxed_in": "r²SCAN", "starting_structure": "a calculated one from the Alexandria database"}, "values": {"filled_shells": {"V 3d": {"electrons_per_atom": 3.9, "centre_eV": -2.69, "lower_mark_eV": -5.6, "upper_mark_eV": -0.7}, "Co 3d": {"electrons_per_atom": 7.8, "centre_eV": -2.36, "lower_mark_eV": -4.7, "upper_mark_eV": -0.7}, "Ir 5d": {"electrons_per_atom": 7.9, "centre_eV": -3.87, "lower_mark_eV": -6.1, "upper_mark_eV": -1.2}}, "states_at_the_fermi_level_per_eV_per_atom": 0.47, "mean_states_per_eV_per_atom_in_ranges_from_the_fermi_level": {"−1.5 to 0 eV": 1.13, "−0.3 to 0 eV": 0.63, "0 to 0.3 eV": 0.46, "0 to 1.5 eV": 1.29}, "shares_at_the_fermi_level_percent": {"Co 3d": 42, "Ir 5d": 27, "V 3d": 23, "the rest": 8}, "states_at_the_fermi_level_per_eV_per_atom_of_its_element": {"V 3d": 0.44, "Co 3d": 0.53, "Ir 5d": 0.33}}, "ground_state": {"method": "r²SCAN", "program": "our DFT code", "energy_above_hull_meV_per_atom": 81, "magnetic_order": "antiferromagnetic", "kind_of_order_is_decided_in_this_method": false}, "notes_on_the_results": {"notes": ["Within 1.5 eV of the Fermi level the density of states, per eV and atom and averaged over about 0.1 eV, is highest (1.79) at +0.75 eV. Within 1.5 eV of the Fermi level it is lowest (0.44) at +0.10 eV.", "The remaining notes are on the crystal's structure and ground state.", "The magnetic order is undecided, since the lowest states are too close to rank with confidence."]}, "run_times": {"this_property": ["Our DFT code, r²SCAN single point with density of states (16 atoms, 360 k-points, 1,800-point k-mesh for the density of states, spin-polarised): 85 s on 16 vCPUs (AMD EPYC)."]}}